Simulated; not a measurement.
{"formula": "Ga3AlSb4", "space_group": "P-43m", "property": "point defect", "of": {"defect": "C on Sb's site"}, "method": {"name": "HSE06 supercell at one k-point, with the atoms held where r²SCAN+rVV10 left them after a search in PBEsol, and corrected for its size", "program": "VASP 6.6.1, with our DFT code for the band gap and the permittivities, and pydefect 0.10.1 for the correction", "known_error": "Only two deep acceptors' levels were checked, which were 0.06 and 0.13 eV deeper than measured."}, "notes": ["Charges from +1 to −1 were calculated, in a supercell of 48 atoms whose images lie 10.6 Å apart. There, at one mean-value k-point, away from Γ, VASP relaxed six defect structures with PBEsol, and then, with r²SCAN+rVV10, the best at each charge that the defect held. A relaxation stops, often at its first step in the second functional, once it is predicted to gain under 4 meV more in the first or 8 meV in the second, and that gain is counted. One that runs out of steps may have up to 50 meV left. The size correction (after Kumagai and Oba) uses a static permittivity of 14.8.", "Only the nearest neighbours are listed, so longer bonds may be left out.", "A shallow level's depth isn't the hybrid's own, since the model takes its mass and permittivity from the study in r²SCAN.", "The remaining notes are on the crystal's structure and ground state.", "Without spin–orbit coupling, a narrow gap in r²SCAN+rVV10 of a compound of Sb, Te, Hg or Tl can be too wide as well as too narrow.", "With spin–orbit coupling a gap in r²SCAN+rVV10 is usually too narrow, so it needn't be nearer the real one than the gap without."], "caution": "Some of these results are doubtful; see the notes after them.", "values": {"host_band_gap_eV": 1.06, "stable_charges": [0, -1], "transition_levels": [{"charges": "0/-1", "above_valence_band_eV": 0.02, "below_conduction_band_eV": 1.04, "kind": "shallow acceptor"}]}, "structure": {"cell": {"a": 6.119}, "sites": [["Ga", "3c", 0, 0.5, 0.5], ["Al", "1a", 0, 0, 0], ["Sb", "4e", 0.2507, 0.2507, 0.2507]], "relaxed_in": "r²SCAN+rVV10", "starting_structure": "an ordered model of a disordered alloy, made by putting other elements into a structure from the Materials Project or the Crystallography Open Database and relaxing it with the learned potential PET-OMat"}, "ground_state": {"method": "r²SCAN+rVV10", "program": "our DFT code", "energy_above_hull_meV_per_atom": 2, "magnetic_order": "none"}, "notes_on_the_results": {"notes": ["VASP then ran HSE06 on two of the defect's structures and on the perfect cell, with the atoms held. Those are the states that were stable in r²SCAN or might become so, and the hybrid hasn't tested any other charge. The valence-band top is the perfect cell's highest level, moved by r²SCAN's step from its k-point to the true top, and the gap of 1.1 eV is HSE06's by our DFT code. These values leave out spin–orbit coupling, which narrows the ground state's gap by 0.22 eV.", "As the Fermi level rises through the gap, the defect's charge goes from 0 to −1. (0/−1) is shallow: no deeper state of its hole was found, and a hydrogen-like model with a calculated band mass of 0.37 free-electron masses binds it by roughly 0.023 eV. No positive state was found to be stable in the gap.", "Counting from the valence-band top, the study from r²SCAN+rVV10's energies, in the same gap, has (0/−1) shallow, about 0.023 eV from the valence-band top by a hydrogen-like model.", "At a charge of −1, it has 1 Al at 2.03 Å and 3 Ga at 2.08 Å, where Sb had 3 Ga at 2.65 Å and 1 Al at 2.66 Å.", "In HSE06 some of the charge is in a band at a charge of 0, so that state is left out.", "These further numbers aren't settled. A state at a charge of 0 isn't counted, since some of the charge is in a band. If it is counted, then by HSE06's own states, at 0 and −1, (0/−1) lies 0.35 eV inside the valence band. The energy of so spread a hole depends on the cell. At its one k-point, the perfect crystal's highest filled level lies 0.69 eV below the valence-band top, and the hole gains up to 0.10 eV by exchange with itself."]}, "run_times": {"this_property": ["Our DFT code, r²SCAN single point, 2 runs (8 atoms): 6 s (54 k-points) and 10 s (256 k-points) on 4 vCPUs (AMD EPYC).", "Our DFT code, r²SCAN single point with band energies, 3 runs (8 atoms, 5×5×5 k-mesh): from 6 s (bands at 4 k-points) to 12 s (bands at 36 k-points) on 4 vCPUs (AMD EPYC), summing to 27 s.", "Our DFT code, HSE06 single point with band energies (8 atoms, 5×5×5 k-mesh, bands at 2 k-points): 44 s on 16 vCPUs (AMD EPYC).", "Our DFT code, r²SCAN DFPT Γ-point phonons, permittivity and Born charges with their ground state (8 atoms, 256 k-points, 256-point k-mesh for the density and further k-points of its own for the field's response): 49 s on 16 vCPUs (AMD EPYC).", "pydefect, finite-size charge corrections, 6 runs: 2 to 3 s each on 4 vCPUs, summing to 14 s.", "Its runs, timed or not, include those on the perfect crystal, and the semilocal search for the defect's structures."]}}